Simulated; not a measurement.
{"step": "AlHBr* → AlBr* + H*", "face": "Al₃Ta(110)", "about": "Part of a network of reactions for the thermal atomic layer deposition of Al3Ta on itself. The slab was cut from the crystal at rev-vdW-DF2's lattice (a = 3.846, c = 8.550 Å), and is 8.1 Å thick, with its lowest 57% of atoms held and Al outermost. In rev-vdW-DF2 it had the lowest surface energy of 23 endings of 9 low-index faces that aren't polar, each in its smallest cell, at chemical potentials midway between those of the film's equilibria with its two neighbouring solids. In rev-vdW-DF2's tests of this slab with Cl, CO and an adatom, a finer k-mesh than the energies' moved an energy of adsorption by up to 0.01 eV (0.7%), a wider cell (where the site was the same) by 0.01 eV (0.6%), and more held layers by 0.04 eV (2.3%), where the percentages are of those energies' mean size.", "method": "Plane-wave PAW DFT in our DFT code. rev-vdW-DF2 made the structures and vibrations, from starts that learned potentials proposed, and r²SCAN+rVV10, optB88-vdW and RPBE are single points on those structures. optB88-vdW is close kin to rev-vdW-DF2, so their agreement shows little, and RPBE has no dispersion, so it binds large fragments too weakly. A star marks what is adsorbed. Each fragment is alone in its cell on a clean face, where a film that grows is crowded and rough. Energies are electronic, with no zero-point energy unless they say so. The slab is Al66Ta18, with its lowest 48 atoms held, in a cell of 1.40 nm² by 25 Å, with a dipole correction. Its k-mesh is 2×2 shifted for structures and 3×3 for energies, which are extrapolated from a Gaussian smearing of 0.2 eV. Each energy had a search for lower electronic states. rev-vdW-DF2's also tested for a magnet, and the other methods have spin only where it found one. Wavenumbers are with the slab held still, so by the reduced mass the stretch of a bond to one of its atoms is too low, by up to about half where that atom is much the lighter. Reactants and products are each at their lowest found, and apart, from runs that aren't among those timed here. Atoms count as bonded within 1.22 times the sum of their covalent radii plus 0.1 Å, and hollows of different stacking aren't told apart.", "search": "The learned potential PET-MAD began 18 scans and 40 guesses with the bonds half made, and refined the lowest, which it also tried at 24 other places. Another learned potential climbed from 32 copies of the lowest tops. DFT tried 2 of the lowest paths, and a lower one may exist. Moves between sites and conformers are taken to be faster than the step. One calculator jumped between all these structures, which is the likely cause of any warning on its trajectory's energy.", "known_errors": ["Against 15 barriers of small molecules on Ru, Rh, Ir and NiAl, derived from measurements (three are those of functionals that match molecular beams, one of them RPBE), the mean absolute error was 0.41 eV (46% of the mean size) in rev-vdW-DF2, 0.50 (55%) in r²SCAN+rVV10, 0.35 (39%) in optB88-vdW and 0.16 (18%) in RPBE. On average rev-vdW-DF2 put the 7 from the gas 0.56 eV (77%) too low, the 5 splittings on the surface 0.29 eV (31%) too low and the 3 recombinations 0.28 eV (22%) too high. In rev-vdW-DF2, 29 differences between them of over 0.2 eV (0.87 on average) were 58% off, and 86% had the right sign. So rev-vdW-DF2 missed our pass mark (0.2 eV and 25%, with differences under 50% off and 85% right in sign). RPBE met it. Trends between faces are barely tested. No measured case had a halogen, a precursor or a large ligand, or was on Mo or a silicide.", "In all 26 whole reactions that were checked against tabulated enthalpies (of metal halides, carbonyls and RuO₄), all four methods put the way from the gaseous precursor to the film too far uphill, by a mean 1.6 to 1.9 eV a molecule (47% to 57% of the mean size). Their spread doesn't show this error, and how it's shared among the steps is unknown.", "A random 162 steps were searched again on PET-MAD alone, about three times as hard and from another seed. In rev-vdW-DF2 its top was over 0.1 eV lower (about 14% of a typical barrier) in 24, and that much higher in 11. Only 10 of the lower ones were converged saddles that lead to the products, and those were at most 0.5 eV lower.", "As a test of the program alone, VASP made r²SCAN+rVV10 single points on the same structures for 1099 steps of smaller fragments without spin. Its barriers differed from our DFT code's by a mean 0.004 eV (0.6% of their mean size), and by at most 0.03."], "outcome": "The top is a saddle that was converged on DFT's forces, with a negative curvature along its mode. DFT relaxations from its two sides gave the structures before and after it. Those could stop at 0.05 eV/Å, so either may be a shelf and no true minimum.", "top_above_the_reactants_eV": {"rev-vdW-DF2": 0.48, "r²SCAN+rVV10": 0.51, "optB88-vdW": 0.51, "RPBE": 0.46, "range": "0.05 eV, 10% of their mean size (0.03 eV without RPBE)"}, "reaction_energy_eV": {"rev-vdW-DF2": 0.58, "r²SCAN+rVV10": 0.75, "optB88-vdW": 0.58, "RPBE": 0.66, "range": "0.17 eV, 26% of their mean size (0.17 eV without RPBE)", "signs": "agree"}, "rates": {"about": "By transition-state theory, at kT/h over the highest in free energy of the top and the two sides, with no tunnelling, diffusion or count of equivalent paths. Where two fragments meet, a constant is per site, and is to be multiplied by both coverages. The adsorbate's atoms vibrate harmonically on a rigid slab, with imaginary modes and those under 50 cm⁻¹ raised to that, which understates the entropy of what is loosely bound.", "°C": [200, 300, 400], "forward": {"rev-vdW-DF2_zero_point_change_to_the_top_eV": -0.06, "rev-vdW-DF2_prefactor_over_the_top_at_300_°C_per_s": "7.2e+12", "log10_rate_constant_per_s": {"rev-vdW-DF2": [7.0, 8.1, 8.9], "r²SCAN+rVV10": [5.2, 6.6, 7.7], "optB88-vdW": [7.0, 8.1, 8.9], "RPBE": [6.1, 7.4, 8.3], "range": [1.8, 1.5, 1.2], "range_without_RPBE": [1.8, 1.5, 1.2]}}, "backward": "In every method its free energy only falls, so it's at the theory's ceiling of kT/h, about 1e13 per s."}, "in_rev-vdW-DF2": {"apart": {"AlHBr*": "Al to 3 Al and 1 Ta; H to 1 Al", "AlBr*": "Al to 4 Al and 1 Ta", "H*": "H to 2 Al"}, "along_the_path": {"before": {"eV_against_the_top_on_the_structures_mesh": -0.47, "parting_Al1–H3_Å": 1.76, "bonded": "Al to 3 Al and 1 Ta; H to 1 Al"}, "top": {"eV_against_the_top_on_the_structures_mesh": 0.0, "parting_Al1–H3_Å": 2.34, "bonded": "Al to 4 Al and 1 Ta; H to 2 Al"}, "after": {"eV_against_the_top_on_the_structures_mesh": -0.01, "parting_Al1–H3_Å": 2.77, "bonded": "Al to 4 Al and 1 Ta; H to 2 Al"}}, "at_the_top": {"bonds_to_the_slab_Å": {"Al1–Ta(s)": [2.55], "Al1–Al(s)": [2.79, 2.81, 3.01, 3.03], "H3–Al(s)": [1.87, 1.88]}, "own_bonds_Å": {"Al1–Br2": 2.27}, "bader_charge_e": -0.72, "bader_charges_e": {"Al1": 0.89, "Br2": -0.76, "H3": -0.85}, "work_function_eV": {"clean": 4.01, "with_it": 4.28}, "d_band_centre_of_the_bonded_atoms_when_clean_eV": 0.47, "largest_move_of_a_slab_atom_Å": 0.16, "wavenumbers_cm-1": "43i 19 39 100 128 456 476 511 1061", "structure_Å": "Al1 0.00 0.00 1.29; Br2 -0.04 -0.33 3.54; H3 0.03 2.34 1.33; Ta(s) 0.03 -0.15 -1.25; Al(s) 1.41 -2.34 -0.02; Al(s) -1.35 2.12 0.08; Al(s) -1.36 -2.34 -0.02; Al(s) 1.41 2.11 0.09"}}, "notes": ["In rev-vdW-DF2, r²SCAN+rVV10, optB88-vdW, RPBE the top lies below the reactants or the products, so the barrier is only the rise to the higher of those."], "notes_on_the_results": {"doubts": ["AlBr* moves an atom of the slab by 0.83 Å, so it doesn't simply lie on the face as that was cut."]}, "run_times": ["a search for a fragment's poses with the learned potential PET-MAD (87 atoms): 267 s on 16 vCPUs (Intel Xeon).", "a search for a step's saddles with the learned potential PET-MAD (87 atoms): 654 s on 16 vCPUs (Intel Xeon).", "rev-vdW-DF2 search for a saddle and its ends in our DFT code, with the learned potential PET-MAD choosing the steps (87 atoms): 418 s on 16 vCPUs (AMD EPYC).", "rev-vdW-DF2 relaxation of a slab in our DFT code (84 atoms): 35 s on 16 vCPUs (AMD EPYC).", "rev-vdW-DF2 single point on a slab in our DFT code, with a search for lower electronic states, 3 runs (84 to 87 atoms): 18 to 240 s each on 16 vCPUs (AMD EPYC).", "r²SCAN+rVV10 single point on a slab in our DFT code, with a search for lower electronic states, 2 runs (84 to 87 atoms): 126 to 201 s each on 16 vCPUs (AMD EPYC, Intel Xeon).", "optB88-vdW single point on a slab in our DFT code, with a search for lower electronic states, 2 runs (84 to 87 atoms): 29 to 95 s each on 16 vCPUs (AMD EPYC, Intel Xeon).", "RPBE single point on a slab in our DFT code, with a search for lower electronic states, 2 runs (84 to 87 atoms): 28 to 34 s each on 16 vCPUs (AMD EPYC).", "searches for saddles and their ends with a learned potential, and not DFT (87 atoms): 15 s on one shared H100.", "rev-vdW-DF2 force constants of an adsorbate by finite differences in our DFT code (87 atoms): 404 s on 16 vCPUs (AMD EPYC)."]}